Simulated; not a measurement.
{"formula": "Cs3SiS3", "space_group": "C2/m", "property": "Bader charges", "method": {"name": "r²SCAN+rVV10, with Bader's analysis of the density", "program": "our DFT code", "known_error": "In our tests on over 100 crystals, our DFT code's and VASP's mean charges of an element differed by 0.01 e in the median, and by about 0.3 e at most, in perchlorates, where our DFT code's match a calculation with all the electrons."}, "notes": ["A Bader charge is not an oxidation state: in a salt it's usually smaller, and in an alloy it also counts how the atoms share the space.", "Our own script averages the atoms' charges, and gives any maximum of the density on a bond between two like atoms of a non-metal or metalloid to those atoms.", "The remaining notes are on the crystal's structure and ground state.", "The gap in r²SCAN+rVV10 is typically 20 to 30% too narrow, by our tests."], "values": {"mean_charges_e": {"Cs": 0.79, "Si": 1.97, "S": -1.45}, "mean_basin_volumes_Å3": {"Cs": 38.2, "Si": 9.6, "S": 36.5}}, "structure": {"cell": {"a": 9.227, "b": 13.295, "c": 8.512, "beta": 115.41}, "sites": [["Cs", "4e", 0.25, 0.25, 0], ["Cs", "4h", 0, 0.1738, 0.5], ["Cs", "4i", 0.2681, 0, 0.3135], ["Si", "4i", 0.3915, 0, 0.8539], ["S", "4i", 0.1608, 0, 0.8607], ["S", "8j", 0.0898, 0.3681, 0.2828]], "relaxed_in": "r²SCAN+rVV10", "starting_structure": "a calculated one, made by putting other elements into a structure from the Materials Project or the Crystallography Open Database and relaxing it with the learned potential PET-OMat"}, "ground_state": {"method": "r²SCAN+rVV10", "program": "our DFT code", "energy_above_hull_meV_per_atom": 0, "magnetic_order": "none"}, "run_times": {"this_property": ["Our DFT code, r²SCAN+rVV10 single point with Bader charges (14 atoms, 84 k-points): 13 s on 16 vCPUs (Intel Xeon)."]}}